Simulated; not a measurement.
{"formula": "LiAlSi2O6·H2O", "space_group": "P1", "property": "Raman spectrum", "method": {"name": "harmonic modes at Γ, from force constants, Born charges and Raman tensors by perturbation theory in r²SCAN, with Placzek's formula for a powder's areas at 532 nm and 300 K, off resonance", "program": "The DFT code, with our own scripts for the modes, their symmetries and their areas", "known_error": "In our tests on 40 insulators, half of 110 measured Raman lines were met within 1.4%, and nine in ten within 7%; the line of largest area was the one that is measured strongest in 8 of 10 crystals (whose spectra we took from memory), and no efficiency was set against a measured one."}, "notes": ["Strongest means of largest area. Widths aren't calculated, and a narrow line may stand taller.", "Only a few kinds of bond are examined in naming a mode's motion, so it may also stretch others.", "Polar modes are given at their transverse frequencies, with only the Raman area that is scattered within about 15 cm⁻¹ of those. Their longitudinal and oblique waves scatter at other frequencies, and are left out of the lines, the total and the shares.", "Stability away from Γ wasn't calculated.", "The remaining notes are on the crystal's structure and ground state.", "The gap in r²SCAN is typically 20 to 30% too narrow, by our tests."], "caution": "The crystal's structure or ground state is in some doubt; see the notes after the results.", "structure": {"cell": {"a": 4.932, "b": 7.627, "c": 8.593, "alpha": 114.5, "beta": 90.02, "gamma": 90.13}, "sites": [["Li", "1a", 0, 0, 0], ["Li", "1a", 0.4977, 0.7185, 0.386], ["Al", "1a", 0.0086, 0.9348, 0.3195], ["Al", "1a", 0.496, 0.9648, 0.7994], ["H", "1a", 0.2962, 0.3791, 0.217], ["H", "1a", 0.4366, 0.3867, 0.379], ["H", "1a", 0.7936, 0.3356, 0.1704], ["H", "1a", 0.9391, 0.33, 0.0103], ["Si", "1a", 0.4286, 0.3851, 0.8073], ["Si", "1a", 0.5089, 0.8082, 0.0793], ["Si", "1a", 0.9305, 0.3687, 0.5957], ["Si", "1a", 0.9962, 0.7742, 0.5921], ["O", "1a", 0.0319, 0.1793, 0.4408], ["O", "1a", 0.1127, 0.4141, 0.7668], ["O", "1a", 0.3173, 0.8252, 0.6113], ["O", "1a", 0.3307, 0.8384, 0.2468], ["O", "1a", 0.3727, 0.9137, 0.9687], ["O", "1a", 0.457, 0.43, 0.2885], ["O", "1a", 0.4536, 0.2076, 0.858], ["O", "1a", 0.5337, 0.5772, 0.9658], ["O", "1a", 0.612, 0.3544, 0.64], ["O", "1a", 0.8112, 0.8936, 0.1378], ["O", "1a", 0.8403, 0.9011, 0.7698], ["O", "1a", 0.869, 0.8131, 0.4351], ["O", "1a", 0.9568, 0.2873, 0.1012], ["O", "1a", 0.9549, 0.5461, 0.54]], "relaxed_in": "r²SCAN", "starting_structure": "a measured one from the Crystallography Open Database"}, "values": {"lines_allowed_by_symmetry": 75, "strongest_line_cm-1": 3449, "strongest_line_percent_of_area": 21, "strongest_line_efficiency_1e-9_per_cm_per_sr": 18, "total_efficiency_1e-9_per_cm_per_sr": 86, "lines": [{"frequency_cm-1": 52, "symmetry": "A", "area_percent_of_strongest": 11, "kinetic_energy_and_motion": "O 81%"}, {"frequency_cm-1": 70, "symmetry": "A", "area_percent_of_strongest": 4, "kinetic_energy_and_motion": "O 73%, Si 17%"}, {"frequency_cm-1": 83, "symmetry": "A", "area_percent_of_strongest": 12, "kinetic_energy_and_motion": "O 83%"}, {"frequency_cm-1": 99, "symmetry": "A", "area_percent_of_strongest": 6, "kinetic_energy_and_motion": "O 81%; shifts H₂O groups"}, {"frequency_cm-1": 109, "symmetry": "A", "area_percent_of_strongest": 2, "kinetic_energy_and_motion": "O 83%; shifts H₂O groups"}, {"frequency_cm-1": 115, "symmetry": "A", "area_percent_of_strongest": 5, "kinetic_energy_and_motion": "O 81%"}, {"frequency_cm-1": 126, "symmetry": "A", "area_percent_of_strongest": 13, "kinetic_energy_and_motion": "O 76%"}, {"frequency_cm-1": 140, "symmetry": "A", "area_percent_of_strongest": 3, "kinetic_energy_and_motion": "O 78%; shifts H₂O groups"}, {"frequency_cm-1": 159, "symmetry": "A", "area_percent_of_strongest": 16, "kinetic_energy_and_motion": "O 74%"}, {"frequency_cm-1": 166, "symmetry": "A", "area_percent_of_strongest": 6, "kinetic_energy_and_motion": "O 78%"}, {"frequency_cm-1": 193, "symmetry": "A", "area_percent_of_strongest": 2, "kinetic_energy_and_motion": "O 80%; shifts H₂O groups"}, {"frequency_cm-1": 206, "symmetry": "A", "area_percent_of_strongest": 3, "kinetic_energy_and_motion": "O 76%"}, {"frequency_cm-1": 217, "symmetry": "A", "area_percent_of_strongest": 4, "kinetic_energy_and_motion": "O 80%; shifts H₂O groups"}, {"frequency_cm-1": 223, "symmetry": "A", "area_percent_of_strongest": 6, "kinetic_energy_and_motion": "O 69%"}, {"frequency_cm-1": 249, "symmetry": "A", "area_percent_of_strongest": 3, "kinetic_energy_and_motion": "O 82%"}, {"frequency_cm-1": 256, "symmetry": "A", "area_percent_of_strongest": 7, "kinetic_energy_and_motion": "O 68%"}, {"frequency_cm-1": 257, "symmetry": "A", "area_percent_of_strongest": 2, "kinetic_energy_and_motion": "O 79%"}, {"frequency_cm-1": 284, "symmetry": "A", "area_percent_of_strongest": 3, "kinetic_energy_and_motion": "O 65%, Si 18%"}, {"frequency_cm-1": 290, "symmetry": "A", "area_percent_of_strongest": 2, "kinetic_energy_and_motion": "O 76%"}, {"frequency_cm-1": 296, "symmetry": "A", "area_percent_of_strongest": "<1", "kinetic_energy_and_motion": "O 65%, Si 17%, Al 15%"}, {"frequency_cm-1": 309, "symmetry": "A", "area_percent_of_strongest": 2, "kinetic_energy_and_motion": "O 75%"}, {"frequency_cm-1": 320, "symmetry": "A", "area_percent_of_strongest": 3, "kinetic_energy_and_motion": "H 54%, O 39%; turns H₂O groups"}, {"frequency_cm-1": 330, "symmetry": "A", "area_percent_of_strongest": 2, "kinetic_energy_and_motion": "O 47%, Li 31%, Al 15%"}, {"frequency_cm-1": 338, "symmetry": "A", "area_percent_of_strongest": 1, "kinetic_energy_and_motion": "O 74%"}, {"frequency_cm-1": 346, "symmetry": "A", "area_percent_of_strongest": 2, "kinetic_energy_and_motion": "O 76%"}, {"frequency_cm-1": 359, "symmetry": "A", "area_percent_of_strongest": 2, "kinetic_energy_and_motion": "O 48%, Li 28%, Si 15%"}, {"frequency_cm-1": 389, "symmetry": "A", "area_percent_of_strongest": 8, "kinetic_energy_and_motion": "O 70%, Li 16%"}, {"frequency_cm-1": 398, "symmetry": "A", "area_percent_of_strongest": 22, "kinetic_energy_and_motion": "Li 46%, O 40%"}, {"frequency_cm-1": 398, "symmetry": "A", "area_percent_of_strongest": 33, "kinetic_energy_and_motion": "O 65%, Li 17%"}, {"frequency_cm-1": 401, "symmetry": "A", "area_percent_of_strongest": 3, "kinetic_energy_and_motion": "O 60%, Li 29%"}, {"frequency_cm-1": 414, "symmetry": "A", "area_percent_of_strongest": 1, "kinetic_energy_and_motion": "Li 45%, O 29%"}, {"frequency_cm-1": 428, "symmetry": "A", "area_percent_of_strongest": 2, "kinetic_energy_and_motion": "Li 44%, O 30%"}, {"frequency_cm-1": 439, "symmetry": "A", "area_percent_of_strongest": 3, "kinetic_energy_and_motion": "Li 39%, O 36%"}, {"frequency_cm-1": 442, "symmetry": "A", "area_percent_of_strongest": 3, "kinetic_energy_and_motion": "O 66%, Li 21%"}, {"frequency_cm-1": 447, "symmetry": "A", "area_percent_of_strongest": 1, "kinetic_energy_and_motion": "O 54%, Si 21%, Li 16%"}, {"frequency_cm-1": 457, "symmetry": "A", "area_percent_of_strongest": 2, "kinetic_energy_and_motion": "O 43%, Li 25%, Si 18%"}, {"frequency_cm-1": 470, "symmetry": "A", "area_percent_of_strongest": 1, "kinetic_energy_and_motion": "O 49%, Si 22%"}, {"frequency_cm-1": 479, "symmetry": "A", "area_percent_of_strongest": 2, "kinetic_energy_and_motion": "O 53%, Si 20%, Al 19%"}, {"frequency_cm-1": 487, "symmetry": "A", "area_percent_of_strongest": 8, "kinetic_energy_and_motion": "O 50%, Li 24%"}, {"frequency_cm-1": 505, "symmetry": "A", "area_percent_of_strongest": 33, "kinetic_energy_and_motion": "O 57%, Li 22%"}, {"frequency_cm-1": 514, "symmetry": "A", "area_percent_of_strongest": 8, "kinetic_energy_and_motion": "Li 38%, O 34%"}, {"frequency_cm-1": 536, "symmetry": "A", "area_percent_of_strongest": "<1", "kinetic_energy_and_motion": "O 52%, Si 19%"}, {"frequency_cm-1": 542, "symmetry": "A", "area_percent_of_strongest": 1, "kinetic_energy_and_motion": "H 42%, O 25%, Li 21%"}, {"frequency_cm-1": 552, "symmetry": "A", "area_percent_of_strongest": 2, "kinetic_energy_and_motion": "O 60%"}, {"frequency_cm-1": 565, "symmetry": "A", "area_percent_of_strongest": 5, "kinetic_energy_and_motion": "H 79%; turns H₂O groups"}, {"frequency_cm-1": 615, "symmetry": "A", "area_percent_of_strongest": "<1", "kinetic_energy_and_motion": "H 65%, O 17%; turns H₂O groups"}, {"frequency_cm-1": 625, "symmetry": "A", "area_percent_of_strongest": "<1", "kinetic_energy_and_motion": "O 39%, Si 23%, Al 18%"}, {"frequency_cm-1": 675, "symmetry": "A", "area_percent_of_strongest": "<1", "kinetic_energy_and_motion": "H 75%; turns H₂O groups"}, {"frequency_cm-1": 687, "symmetry": "A", "area_percent_of_strongest": "<1", "kinetic_energy_and_motion": "O 34%, Al 32%, Si 30%"}, {"frequency_cm-1": 692, "symmetry": "A", "area_percent_of_strongest": 1, "kinetic_energy_and_motion": "O 30%, Al 30%, Si 27%"}, {"frequency_cm-1": 702, "symmetry": "A", "area_percent_of_strongest": 3, "kinetic_energy_and_motion": "Si 36%, O 33%, Al 24%"}, {"frequency_cm-1": 711, "symmetry": "A", "area_percent_of_strongest": "<1", "kinetic_energy_and_motion": "O 37%, Al 35%, Si 23%"}, {"frequency_cm-1": 726, "symmetry": "A", "area_percent_of_strongest": "<1", "kinetic_energy_and_motion": "Si 53%, O 25%, Al 20%"}, {"frequency_cm-1": 740, "symmetry": "A", "area_percent_of_strongest": "<1", "kinetic_energy_and_motion": "O 41%, Al 31%, Si 25%"}, {"frequency_cm-1": 757, "symmetry": "A", "area_percent_of_strongest": 2, "kinetic_energy_and_motion": "Si 64%, O 23%"}, {"frequency_cm-1": 788, "symmetry": "A", "area_percent_of_strongest": "<1", "kinetic_energy_and_motion": "Si 74%, O 24%; stretches Si–O"}, {"frequency_cm-1": 836, "symmetry": "A", "area_percent_of_strongest": 2, "kinetic_energy_and_motion": "H 84%; turns H₂O groups"}, {"frequency_cm-1": 960, "symmetry": "A", "area_percent_of_strongest": 2, "kinetic_energy_and_motion": "O 77%, Si 18%; stretches Si–O"}, {"frequency_cm-1": 965, "symmetry": "A", "area_percent_of_strongest": 4, "kinetic_energy_and_motion": "O 73%, Si 24%; stretches Si–O"}, {"frequency_cm-1": 969, "symmetry": "A", "area_percent_of_strongest": 3, "kinetic_energy_and_motion": "O 69%, Si 28%; stretches Si–O"}, {"frequency_cm-1": 976, "symmetry": "A", "area_percent_of_strongest": 3, "kinetic_energy_and_motion": "O 75%, Si 21%; stretches Si–O"}, {"frequency_cm-1": 983, "symmetry": "A", "area_percent_of_strongest": 2, "kinetic_energy_and_motion": "O 68%, Si 30%; stretches Si–O"}, {"frequency_cm-1": 1016, "symmetry": "A", "area_percent_of_strongest": 1, "kinetic_energy_and_motion": "O 76%, Si 24%; stretches Si–O"}, {"frequency_cm-1": 1022, "symmetry": "A", "area_percent_of_strongest": "<1", "kinetic_energy_and_motion": "O 67%, Si 31%; stretches Si–O"}, {"frequency_cm-1": 1084, "symmetry": "A", "area_percent_of_strongest": "<1", "kinetic_energy_and_motion": "O 76%, Si 21%; stretches Si–O"}, {"frequency_cm-1": 1104, "symmetry": "A", "area_percent_of_strongest": "<1", "kinetic_energy_and_motion": "O 77%, Si 23%; stretches Si–O"}, {"frequency_cm-1": 1111, "symmetry": "A", "area_percent_of_strongest": 1, "kinetic_energy_and_motion": "O 85%; stretches Si–O"}, {"frequency_cm-1": 1139, "symmetry": "A", "area_percent_of_strongest": 1, "kinetic_energy_and_motion": "O 74%, Si 25%; stretches Si–O"}, {"frequency_cm-1": 1173, "symmetry": "A", "area_percent_of_strongest": 2, "kinetic_energy_and_motion": "O 79%, Si 19%; stretches Si–O"}, {"frequency_cm-1": 1646, "symmetry": "A", "area_percent_of_strongest": 2, "kinetic_energy_and_motion": "H 92%; bends H₂O groups"}, {"frequency_cm-1": 1665, "symmetry": "A", "area_percent_of_strongest": "<1", "kinetic_energy_and_motion": "H 93%; bends H₂O groups"}, {"frequency_cm-1": 3449, "symmetry": "A", "area_percent_of_strongest": 100, "kinetic_energy_and_motion": "H 95%; stretches O–H"}, {"frequency_cm-1": 3550, "symmetry": "A", "area_percent_of_strongest": 19, "kinetic_energy_and_motion": "H 95%; stretches O–H"}, {"frequency_cm-1": 3737, "symmetry": "A", "area_percent_of_strongest": 14, "kinetic_energy_and_motion": "H 94%; stretches O–H"}, {"frequency_cm-1": 3757, "symmetry": "A", "area_percent_of_strongest": 41, "kinetic_energy_and_motion": "H 94%; stretches O–H"}], "optical_modes_by_where_symmetry_allows_them": {"Raman and infrared": "75A"}, "mean_electronic_permittivity": 2.31}, "ground_state": {"method": "r²SCAN", "program": "dft", "energy_above_hull_meV_per_atom": 2, "magnetic_order": "none"}, "notes_on_the_results": {"notes": ["In the vibration at 3449 cm⁻¹, with the largest move of an atom taken as 0.1 Å, the first-order changes of length include +0.01 to +0.11 Å for O–H (0.97 to 0.98 Å long).", "For the three strongest lines, the sites with at least 15% of the kinetic energy are: H3 (48%) and H1 (44%) in the A line at 3449 cm⁻¹; H4 (86%) in the A line at 3757 cm⁻¹; Li1 (16%) and O1 (15%) in the A line at 398 cm⁻¹. An element's sites are numbered in the structure's order.", "The remaining notes are on the crystal's structure and ground state.", "Learned potentials relaxed some other structures of this formula and put them higher, and DFT didn't calculate them, so one may still be lower."]}, "run_times": {"this_property": ["r²SCAN DFPT Γ-point phonons, permittivity and Born charges with their ground state (26 atoms, 36 k-points, further k-points of its own for the field's response): 85 s on 16 vCPUs (AMD EPYC).", "r²SCAN DFPT Raman tensors and χ⁽²⁾ with their ground state (26 atoms, 16 k-points, 45-point k-mesh for the density and further k-points of its own for the field's response): 2.5 min on 16 vCPUs (Intel Xeon).", "Together these used 62 vCPU-minutes."]}}